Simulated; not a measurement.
{"formula": "Sc4Rh2Cu", "space_group": "R-3m", "property": "Bader charges", "method": {"name": "r²SCAN, with Bader's analysis of the density", "program": "our DFT code", "known_error": "In our tests on over 100 crystals, our DFT code's and VASP's mean charges of an element differed by 0.01 e in the median, and by about 0.3 e at most, in perchlorates, where our DFT code's match a calculation with all the electrons."}, "notes": ["A Bader charge is not an oxidation state: in a salt it's usually smaller, and in an alloy it also counts how the atoms share the space.", "Our own script averages the atoms' charges, and gives any maximum of the density on a bond between two like atoms of a non-metal or metalloid to those atoms.", "Electrons between the atoms, as in an electride, count as an atom's unless the density has a maximum there."], "structure": {"cell": {"a": 4.529, "c": 22.046}, "sites": [["Sc", "6c", 0, 0, 0.1276], ["Sc", "6c", 0, 0, 0.3785], ["Rh", "6c", 0, 0, 0.253], ["Cu", "3a", 0, 0, 0]], "relaxed_in": "r²SCAN", "starting_structure": "a calculated one from the Alexandria database"}, "values": {"mean_charges_e": {"Sc": 1.48, "Rh": -2.42, "Cu": -1.07}, "mean_basin_volumes_Å3": {"Sc": 11.9, "Rh": 31.9, "Cu": 19.0}}, "ground_state": {"method": "r²SCAN", "program": "our DFT code", "energy_above_hull_meV_per_atom": 42, "magnetic_order": "none"}, "run_times": {"this_property": ["Our DFT code, r²SCAN single point with Bader charges (7 atoms, 864 k-points): 23 s on 4 vCPUs (AMD EPYC)."]}}